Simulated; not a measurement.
{"formula": "Mg3(PO4)2", "space_group": "P2_1/c", "property": "relaxed structure and ground state", "method": {"name": "AM05", "program": "VASP 6.6.1", "in_general": "The crystal is relaxed with density functional theory in VASP, a plane-wave PAW code, using AM05, a GGA functional, with spin. DFT starts from a learned potential's guess (PET-MAD or PET-OMat) where that lies near the starting structure, and from the starting structure too where the guess goes far. A few collinear magnetic orders are tried wherever a moment survives, and the relaxation keeps the starting symmetry unless such an order lowers it. All this is at 0 K, for perfectly ordered crystals, without zero-point energy, spin–orbit coupling, a Hubbard U or long-range dispersion forces. VASP gives the energies, forces and stresses, and our own optimiser moves the atoms and the cell, with the stress corrected for the finite cutoff."}, "values": {"volume_Å3_per_atom": 12.47, "density_g_per_cm3": 2.69, "band_gap_eV": 5.29, "least_direct_gap_eV": 5.32, "magnetic_order": "none"}, "structure": {"cell": {"a": 5.098, "b": 8.297, "c": 8.909, "beta": 120.62}, "sites": [["Mg", "2a", 0, 0, 0], ["Mg", "4e", 0.0161, 0.1444, 0.6084], ["P", "4e", 0.3309, 0.6948, 0.2984], ["O", "4e", 0.1777, 0.637, 0.7372], ["O", "4e", 0.1882, 0.5755, 0.1432], ["O", "4e", 0.2533, 0.6452, 0.4385], ["O", "4e", 0.3225, 0.198, 0.1257]], "relaxed_in": "AM05", "starting_structure": "a measured one from the Crystallography Open Database", "before_relaxation": {"space_group": "P2_1/c", "cell": {"a": 5.071, "b": 8.282, "c": 8.832, "beta": 120.93}, "sites": [["Mg", "2a", 0, 0, 0], ["Mg", "4e", 0.0175, 0.1432, 0.6095], ["P", "4e", 0.3359, 0.6946, 0.3004], ["O", "4e", 0.1878, 0.6371, 0.7408], ["O", "4e", 0.1914, 0.5759, 0.1455], ["O", "4e", 0.2599, 0.6446, 0.4411], ["O", "4e", 0.3226, 0.1995, 0.1262]]}}, "measured": ["Measured at 296 K: a = 5.071 Å, b = 8.282 Å, c = 8.832 Å and β = 120.93° (Hong et al., Acta Crystallographica C, 2010; COD 2017953). The relaxed volume is 1.9% larger. In the measured cell, the relaxed fractional coordinates put every atom within 0.05 Å of its measured place."], "notes_on_the_results": {"notes": ["Relaxed Mg₃(PO₄)₂: space group P2_1/c, 26 atoms in the primitive cell, 12.47 Å³ per atom, 2.69 g/cm³", "Neighbours: Mg1 has 6 O (2 at 2.03, 2 at 2.15 and 2 at 2.19 Å) [MgO₆ octahedron, angles 80 to 100°]. Mg2 has 5 O at 1.98 to 2.13 Å. P has 4 O (2 at 1.54, 1 at 1.55 and 1 at 1.56 Å). O1, O2, O3 and O4 have 1 P at 1.54 to 1.56 Å and 2 Mg at 1.98 to 2.19 Å. The shortest Mg–Mg distance is 3.03 Å.", "Elemental O couldn't be calculated in AM05, so there is no formation energy.", "Magnetism: no moments survive from a start with parallel spins.", "Band gap (AM05): 5.29 eV, indirect, from a point near k = (0, 0, 0.33) to Γ. At their nearest, the two edges' k-points lie 0.27 Å⁻¹ apart. The least direct gap is 5.32 eV, at Γ. Here k is in the reciprocal axes of the conventional cell."]}, "run_times": {"this_calculation": ["VASP, AM05 single point, 2 runs (26 atoms): 76 s (16 k-points, spin-polarised, light settings) and 2.0 min (72 k-points) on 32 vCPUs (AMD EPYC).", "The learned potential PET-OMat, finite-difference Hessian to precondition DFT's relaxation (26 atoms): 24 s on 4 vCPUs (AMD EPYC).", "VASP, AM05 relaxation (26 atoms, 16 k-points, 3 steps): 2.2 min on 32 vCPUs (AMD EPYC).", "VASP, AM05 single point with band energies (26 atoms, 36 k-points, bands at 107 k-points): 5.8 min on 32 vCPUs (AMD EPYC).", "Together these used 6.1 vCPU-hours."]}}